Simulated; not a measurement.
{"formula": "MnPuO4(OH)2", "space_group": "Cm", "property": "Bader charges", "method": {"name": "r²SCAN+U (U = 1.7 eV on Mn and 1 eV on Pu), with Bader's analysis of the density", "program": "our DFT code", "known_error": "In our tests on over 100 crystals, our DFT code's and VASP's mean charges of an element differed by 0.01 e in the median, and by about 0.3 e at most, in perchlorates, where our DFT code's match a calculation with all the electrons."}, "notes": ["Sites are numbered by element in the order of the structure's list, and are given only where an element's atoms differ by 0.05 e or more.", "A Bader charge is not an oxidation state: in a salt it's usually smaller, and in an alloy it also counts how the atoms share the space.", "Our own script averages the atoms' charges, and gives any maximum of the density on a bond between two like atoms of a non-metal or metalloid to those atoms.", "The values leave out spin–orbit coupling.", "The remaining notes are on the crystal's structure and ground state.", "In our tests on oxides, the gap in r²SCAN with a U missed measured ones by 0.5 eV on average, and was about as often too wide as too narrow.", "r²SCAN+U can choose the wrong magnetic order, or give one to a crystal that really has none."], "caution": "The crystal's structure or ground state is in some doubt; see the notes after the results.", "values": {"mean_charges_e": {"Mn": 1.91, "Pu": 2.84, "O": -1.0, "H": 0.64}, "charges_of_unlike_sites_e": {"O1": -0.83, "O2": -0.82, "O3": -1.16, "O4": -1.03}, "mean_basin_volumes_Å3": {"Mn": 8.3, "Pu": 13.5, "O": 14.7, "H": 1.4}}, "structure": {"cell": {"a": 8.939, "b": 5.68, "c": 5.183, "beta": 120.87}, "sites": [["Mn", "2a", 0, 0, 0], ["Pu", "2a", 0.4983, 0, 0.4719], ["O", "2a", 0.2805, 0, 0.4062], ["O", "2a", 0.72, 0, 0.561], ["O", "4b", 0.0836, 0.2357, 0.8351], ["O", "4b", 0.4207, 0.2634, 0.151], ["H", "4b", 0.2146, 0.2412, 0.9542]], "relaxed_in": "r²SCAN+U (U = 1.7 eV on Mn and 1 eV on Pu)", "starting_structure": "a calculated one from the Alexandria database"}, "ground_state": {"method": "r²SCAN+U", "program": "our DFT code", "energy_above_hull_meV_per_atom": 187, "magnetic_order": "ferromagnetic"}, "notes_on_the_results": {"notes": ["The remaining notes are on the crystal's structure and ground state.", "The ground state's moments on plutonium are the spins alone, without the orbital moments that spin–orbit coupling brings. The real moments on plutonium, and their order, may be quite different, or they may vanish.", "The gap depends on the magnetic order: on the k-points of the final runs in r²SCAN+U, an order with opposed spins at +13.5 meV per Mn or Pu atom has a gap about 0.5 eV wider than the given order's."]}, "run_times": {"this_property": ["Our DFT code, r²SCAN+U single point with Bader charges (10 atoms, 384 k-points, spin-polarised): 20 s on 16 vCPUs (AMD EPYC)."]}}